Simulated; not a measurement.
{"property": "binding of a point defect to a dislocation", "host": "Ge", "host_structure": "diamond-cubic", "dislocation": "30° Shockley partial", "burgers_vector": "1/6⟨112⟩, 2.32 Å long", "line": "⟨110⟩", "glide_plane": "{111}", "form": "glide set, with its core atoms paired along the line", "defect": "Pd in place of Ge", "series": ["Substitutes for Ge, and its vacancy, at the 30° Shockley partial in Ge, by defect", "Pd in place of Ge at the dislocations of Ge, by dislocation", "Substitutional Pd at the 30° Shockley partial in diamond-cubic elements, by host"], "definition": "The defect's energy in the perfect crystal less that at its best place found at the core, each over the same cell without it, so that a positive value means attraction. The defect is defined by the atoms added and removed, and may take any shape. The main value has the Fermi level at the middle of each method's own gap, and on each side the charge that HSE06 makes stable there, among those found. The cores' own bands keep their filling.", "cell": "A periodic cell of 576 atoms, 16.1 Å long along the line, has two straight dislocations of opposite sign, joined by a ribbon of intrinsic stacking fault. Each lies 19 Å from the nearest other, and the cell was strained to cancel its mean stress, except along the line. One dislocation takes the defect.", "method": "Plane-wave PAW DFT in our DFT code, at 0 K, with no vibrations or spin–orbit coupling. Every run has a cutoff of 330 eV (the middle of its fade, and below the program's default for many elements), with our DFT code's larger frozen core for Ge, and Gaussian smearing of 0.01 eV. r²SCAN relaxed the structures, at its own lattice. The values in HSE06 and a dielectric-dependent r²SCAN hybrid (5.6% exact exchange, which is 1/ε∞ in r²SCAN) are single points on those. Each supercell's energy follows our DFT code's search for lower electronic states, magnetic ones included. The reference is a perfect supercell of 576 atoms with the same length along the line. Forces are under 0.02 eV/Å, at the k-point (¼, ¼, ¼). Charged cells have Kumagai and Oba's correction, with r²SCAN's static permittivity (a mean of 17.7), and the two cells are aligned by the potential at the atoms farthest from the cores. A charge counts only where our own test finds its carriers bound to the defect, and not spread through the cell or along a core. A carrier that only a hybrid's own relaxation would trap is missed.", "search": "At the core the learned potential PET-MAD made 79 relaxations, from unlike sites and from random leaps. At each charge of the main search another learned potential relaxed 59 starts. DFT relaxed 16 structures: the lowest of those and some sites picked for their strain or bonding, and at other charges its own lowest and some with a bond opened. The perfect crystal was searched likewise, with 5 in DFT.", "known_errors": "This kind of calculation missed its small check against measurements. In Si, r²SCAN binds neutral O 44% and neutral B 90% more strongly than measured, and neutral Au 53% more weakly, though measurements average over sites. A weaker check of sites, mostly against images of nitride alloys, passed with 9 of 10: in eight cases in GaN, AlN and diamond (four from one experiment) r²SCAN puts the solute on the observed side of the core, as its size alone would, and in GaN it picks the dislocation that gathers more Al, but not the one that gathers more Mg. Binding energies in other hosts, and the charge levels, are unchecked. In 15 repeats, a cell with 1.8 times the atoms changed r²SCAN's binding by 0.025 eV (3%) on average, and by up to 0.08 eV (20%) for a charged dopant in GaAs. In 5, a longer line changed it by 0.016 eV (1%) on average. In 29 random cases, two searches from different seeds, one twice as wide and neither with exchanges of atoms, gave main values within 0.05 eV in 25. For a vacancy and an interstitial in SiC they differed by 0.6 and 0.7 eV (19 and 66%). In 6 cases the energy at some charge differed by over 0.1 eV, so the other charges and the levels are less sure. On 67 bindings in 14 semiconductors, r²SCAN in VASP differed by 0.024 eV (2%) on average, and at most by 0.18 eV (43%), for Cu in InP. That leaves out five in which VASP ended in another spin state, and those in which it gave no value. In 58 tests of r²SCAN, PBEsol and RPBE on small cells, these settings gave forces within 0.5% of those at 600 eV with the default cores.", "doubts": ["Some of these results are doubtful; see the notes after them."], "charge": {"at_the_core": -1, "in_the_perfect_crystal": 0}, "binding_energy_eV": {"r²SCAN": 1.01, "HSE06": 1.22, "dielectric-dependent r²SCAN hybrid": 1.1}, "agreement": "All find attraction. They span 0.21 eV, or 19% of their mean size.", "by_charge": {"+2": {"r²SCAN at the core": "leaves holes in a band", "r²SCAN in the perfect crystal": "4 Ge at 2.42–2.43 Å, 0.0 μB"}, "+1": {"r²SCAN at the core": "not calculated", "r²SCAN in the perfect crystal": "4 Ge at 2.42 Å, 1.0 μB"}, "0": {"r²SCAN at the core": "4 Ge at 2.43–2.45 Å, 0.0 μB", "r²SCAN in the perfect crystal": "4 Ge at 2.40–2.41 Å, 0.0 μB", "binding_eV": {"r²SCAN": 1.02, "HSE06": 1.15}}, "−1": {"r²SCAN at the core": "4 Ge at 2.42 Å, 1.0 μB", "r²SCAN in the perfect crystal": "4 Ge at 2.38–2.41 Å, 1.0 μB", "binding_eV": {"r²SCAN": 1.15, "HSE06": 1.27}}, "−2": {"r²SCAN at the core": "4 Ge at 2.40–2.41 Å, 0.0 μB", "r²SCAN in the perfect crystal": "4 Ge at 2.37–2.38 Å, 0.0 μB, and metastable, as freeing carriers to a band gains 0.14 eV"}}, "charge_levels": {"about": "Transitions between the charges that count, in eV above the perfect crystal's valence edge, so with no shallow, hydrogen-like ones. HSE06 has only the charges that r²SCAN makes stable in or near its gap, at the core or in the crystal. The core's are given only within the window in which the clean core stays neutral, as judged by the clean array's bands and by opening a bond to trap two carriers.", "r²SCAN": {"crystal's_gap": 0.34, "in_the_perfect_crystal": {"+1/0": 0.03, "0/−1": 0.31}, "window": [0.09, 0.23], "at_the_core": {"0/−1": 0.17}, "binding_eV_with_the_Fermi_level_at_the_window's_ends": [1.02, 1.07]}, "HSE06": {"crystal's_gap": 0.77, "in_the_perfect_crystal": {"+1/0": 0.07, "0/−1": 0.44, "−1/−2": 0.65}, "window": [0.11, 0.61], "at_the_core": {"0/−1": 0.32, "−1/−2": 0.45}, "binding_eV_with_the_Fermi_level_at_the_window's_ends": [1.15, 1.44]}}, "by_place": {"about": "r²SCAN's binding at each unlike place that it relaxed, with the charge 0 there and in the perfect crystal.", "columns": ["x from the core's middle (Å)", "y", "the clean site's volume (% over the crystal's)", "nearest atoms", "binding (eV)"], "rows": [[2.1, -0.1, 8.5, "4 Ge at 2.43–2.45 Å", 1.02], [-1.8, 0.0, 8.5, "4 Ge at 2.42–2.44 Å", 0.94], [0.4, 0.8, 2.3, "5 Ge at 2.40–2.97 Å", 0.78], [-0.1, 0.8, 1.7, "4 Ge at 2.40–2.50 Å", 0.78], [2.4, -0.3, 0.4, "4 Ge at 2.40–2.46 Å", 0.71], [-1.1, 4.0, -4.8, "4 Ge at 2.38–2.41 Å", 0.38], [11.2, -9.1, 0.1, "4 Ge at 2.40–2.41 Å", 0.05, "between the dislocations"]]}, "structures_in_r²SCAN": {"about": "Of the main states. Atoms are given in Å from the guest, with z along the line, and at the core y normal to {111}. The crystal's nearest neighbours are 2.46 Å apart. A Löwdin charge depends on its basis, and suits only a comparison of the two places.", "clean_core": {"period_ang": 8.03, "in_8.03_ang_of_line": {"rings_of_3_4_5_or_7_atoms": {"5": 3}, "atoms_without_their_four_usual_neighbours": {}}, "shortest_and_longest_bonds_ang": {"Ge–Ge": [2.41, 2.57]}, "least_and_greatest_bond_angle_deg": [90, 126]}, "at_the_core": {"ang_from_the_core's_middle": 2.1, "side": "level with its middle", "clean_site's_Voronoi_volume_percent_over_the_crystal's": 8.5, "clean_site's_neighbours": {"Ge": 4}, "electron's_potential_energy_at_the_clean_site_over_the_far_atoms'_eV": -0.02, "nearest_atoms": "4 Ge at 2.42 Å", "ang_off_its_site": 0.05, "host_atoms_that_moved_over_0.3_bonds": 0, "Lowdin_charge_e": 0.37, "moment_added_to_the_cell_muB": 1.0, "guest's_Hirshfeld_moment_muB": 0.13, "charge_correction_eV": 0.04, "atoms": ["Pd 0.00 0.00 0.00", "Ge -0.27 -2.29 -0.72", "Ge 1.23 0.65 -1.98", "Ge -1.89 0.95 1.18", "Ge 1.22 0.94 1.87", "Ge 0.92 -3.18 1.34", "Ge -1.97 3.30 0.39", "Ge 3.49 0.01 1.73", "Ge 0.18 0.02 3.90", "Ge 1.39 3.18 -1.90", "Ge -4.08 0.01 0.67", "Ge 0.31 4.14 0.12", "Ge 0.24 -0.05 -4.15", "Ge -0.18 -2.40 3.42", "Ge 3.54 -0.04 -2.25", "Ge 1.44 3.36 2.13", "Ge -2.60 -3.21 -0.98", "Ge 0.95 -3.34 -2.58", "Ge -1.98 1.07 3.70", "Ge 3.30 -2.46 1.52"]}, "in_the_perfect_crystal": {"nearest_atoms": "4 Ge at 2.40–2.41 Å", "ang_off_its_site": 0.01, "host_atoms_that_moved_over_0.3_bonds": 0, "Lowdin_charge_e": 0.4, "moment_added_to_the_cell_muB": 0.0, "relaxation_volume_from_the_cell's_pressure_ang3": -1.5, "atoms": ["Pd 0.00 0.00 0.00", "Ge 0.98 -0.88 -2.01", "Ge 1.16 -0.64 2.01", "Ge -2.24 -0.87 -0.17", "Ge 0.07 2.40 0.15", "Ge 3.34 -0.01 -1.95", "Ge 1.13 -3.15 1.95", "Ge -3.37 -0.01 1.90", "Ge -1.11 3.19 -1.91", "Ge -2.34 -3.31 -0.05", "Ge 0.02 0.03 4.05", "Ge 2.34 3.31 0.04", "Ge -0.03 -0.02 -4.06", "Ge 1.14 -3.32 -2.05", "Ge 3.51 0.03 2.05", "Ge -1.15 3.32 2.06", "Ge -3.51 -0.02 -2.07"]}}, "notes_on_the_results": {"doubts": ["Our DFT code warned of gap_may_close in HSE06 and the dielectric-dependent r²SCAN hybrid."]}, "run_times": ["r²SCAN relaxation of the host alone in the dipole's cell, with a search for lower electronic states, in our DFT code (576 atoms): 397 s on 32 vCPUs (AMD EPYC).", "a search of a defect's sites and shapes, with the learned potential PET-MAD, 2 runs (576 atoms): 231 to 291 s each on 16 vCPUs (AMD EPYC, Intel Xeon).", "r²SCAN relaxation of the defect in the dipole's cell, with a search for lower electronic states, in our DFT code, 16 runs (576 atoms): 38 to 80 s each on one H100.", "relaxations with a learned potential, and not DFT, 9 runs (576 atoms): 5 to 11 s each on one shared H100.", "HSE06 single point of the defect in the dipole's cell, with a search for lower electronic states, in our DFT code, 3 runs (576 atoms): 59 to 62 s each on one H100.", "HSE06 single point of the host alone in the dipole's cell, with a search for lower electronic states, in our DFT code (576 atoms): 48 s on one H200.", "r²SCAN relaxation of carriers that the clean core traps, in the dipole's cell, with a search for lower electronic states, in our DFT code, 2 runs (576 atoms): 408 to 462 s each on 32 vCPUs (AMD EPYC).", "dielectric-dependent r²SCAN hybrid single point of the defect in the dipole's cell, with a search for lower electronic states, in our DFT code (576 atoms): 73 s on one H100.", "dielectric-dependent r²SCAN hybrid single point of the host alone in the dipole's cell, with a search for lower electronic states, in our DFT code (576 atoms): 66 s on one H200.", "r²SCAN relaxation of the host alone in the perfect supercell, with a search for lower electronic states, in our DFT code (576 atoms): 359 s on 32 vCPUs (AMD EPYC).", "r²SCAN relaxation of the defect in the perfect supercell, with a search for lower electronic states, in our DFT code, 5 runs (576 atoms): 49 to 65 s each on one H100.", "HSE06 single point of the defect in the perfect supercell, with a search for lower electronic states, in our DFT code, 5 runs (576 atoms): 61 to 76 s each on one H100.", "HSE06 single point of the host alone in the perfect supercell, with a search for lower electronic states, in our DFT code (576 atoms): 46 s on one H200.", "dielectric-dependent r²SCAN hybrid single point of the defect in the perfect supercell, with a search for lower electronic states, in our DFT code (576 atoms): 71 s on one H100.", "dielectric-dependent r²SCAN hybrid single point of the host alone in the perfect supercell, with a search for lower electronic states, in our DFT code (576 atoms): 62 s on one H200."]}